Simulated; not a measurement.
{"material": "amorphous Sb₄₃Ge₂₆Te₃₁", "nominal_atomic_percent": {"Ge": 26.0, "Sb": 43.0, "Te": 31.0}, "how_its_cells_were_made": "A learned potential (a NEP) cooled 6 melts of about 99 atoms (starting temperature 1200 K) at 0.7 K/ps, under 0.3 GPa, and another, PET-MAD, annealed them. VASP, in r²SCAN+rVV10 without spin, then relaxed each glass's atoms and volume at 0 K. The melts were cooled under a load, which was chosen to bring six trial glasses near their measured densities. So fast a quench leaves more disorder than a real glass has, and the composition may really crystallise or unmix.", "cell": "Number 3 of 6. One cell's values scatter about the glass's.", "atoms_in_the_cell": {"Ge": 26, "Sb": 44, "Te": 31}, "structure": {"method": "A learned potential's quench, last relaxed in r²SCAN+rVV10 by our DFT code.", "cubic_cell_side_angstrom": 14.656, "positions_angstrom": {"Ge": [[0.93, 10.99, 8.42], [12.01, 12.71, 3.92], [13.89, 7.65, 0.63], [0.77, 14.63, 8.57], [5.2, 1.47, 14.28], [8.48, 3.22, 6.48], [5.42, 10.03, 5.1], [11.64, 2.04, 0.5], [5.56, 11.29, 0.61], [4.26, 1.72, 3.62], [2.27, 9.72, 2.17], [13.56, 3.68, 4.06], [14.09, 5.58, 13.89], [1.55, 11.78, 11.78], [10.4, 13.78, 12.66], [0.45, 8.14, 11.37], [10.61, 9.44, 4.39], [13.57, 14.07, 10.13], [13.94, 0.33, 12.45], [4.97, 12.85, 2.44], [13.32, 7.83, 9.39], [12.1, 8.46, 2.36], [11.97, 10.17, 6.53], [12.13, 12.74, 6.58], [9.2, 6.95, 13.73], [5.47, 0.54, 1.87]], "Sb": [[9.39, 5.53, 5.41], [9.17, 2.98, 1.15], [7.39, 0.51, 10.06], [1.19, 1.58, 1.07], [6.59, 2.68, 4.53], [1.64, 4.49, 4.99], [2.41, 12.64, 3.2], [1.1, 7.31, 4.43], [6.95, 9.11, 1.43], [5.06, 7.74, 14.37], [7.89, 10.22, 11.82], [4.96, 8.76, 7.45], [2.7, 0.23, 5.11], [5.83, 5.3, 3.55], [11.36, 3.5, 8.68], [7.65, 1.7, 13.28], [4.49, 2.62, 7.59], [14.55, 13.57, 14.63], [11.34, 14.51, 8.61], [3.08, 3.62, 9.92], [4.15, 5.23, 6.37], [6.58, 12.48, 4.57], [4.45, 0.66, 10.39], [10.78, 3.66, 3.69], [3.26, 3.98, 2.68], [9.57, 12.88, 10.22], [3.57, 14.45, 12.96], [14.3, 9.0, 7.12], [13.7, 3.77, 10.35], [9.17, 6.94, 9.71], [11.21, 6.26, 7.69], [8.0, 0.8, 2.82], [1.23, 2.4, 7.54], [13.82, 3.63, 1.09], [12.01, 4.98, 12.36], [2.83, 6.32, 8.79], [8.62, 11.19, 6.99], [7.13, 3.39, 8.88], [8.34, 13.83, 14.38], [4.09, 3.9, 14.12], [11.58, 1.6, 12.52], [4.72, 13.34, 6.58], [6.31, 12.39, 12.95], [12.38, 14.36, 1.67]], "Te": [[2.81, 13.07, 9.4], [13.01, 6.73, 4.25], [1.47, 1.84, 12.52], [1.66, 6.03, 12.47], [11.9, 12.17, 14.08], [0.04, 5.72, 8.39], [6.65, 6.26, 7.97], [13.77, 10.87, 3.38], [10.57, 10.02, 8.8], [14.36, 9.53, 13.51], [7.38, 14.59, 7.24], [3.28, 10.34, 14.37], [14.34, 0.99, 3.53], [5.39, 4.29, 11.58], [13.76, 11.47, 10.42], [10.11, 1.44, 5.41], [6.24, 7.93, 11.83], [9.71, 11.69, 3.26], [10.63, 6.27, 1.27], [1.68, 7.06, 1.59], [6.3, 10.84, 8.72], [11.21, 7.64, 11.84], [8.24, 8.79, 5.53], [9.14, 4.36, 10.9], [0.07, 13.03, 6.56], [9.19, 9.63, 14.3], [13.15, 2.31, 6.66], [2.55, 9.55, 10.57], [2.87, 11.03, 5.53], [4.46, 8.4, 3.25], [6.47, 5.17, 0.6]]}}, "density": {"method": "The volume that VASP's r²SCAN+rVV10 gave after the learned potential's quench.", "known_error": "It was about 4% under the measured density in 32 chalcogenide glasses and films.", "g_per_cm3": 5.91}, "thermal_conductivity": {"method": "Calculated by the harmonic theory of Allen and Feldman, in r²SCAN+rVV10 without spin, by our plane-wave PAW DFT code. That relaxed the cell's atoms again at its volume, to 0.003 eV/Å, and found its force constants by perturbation theory, at 300 eV and Γ. They were interpolated to 4×4×4 wavevectors. The long-ranged forces of the Born charges are left out in this cell, where the filled and empty levels at that k-point, which may be a defect's, lie within 0.5 eV, and the levels there are smeared by 0.05 eV. A mode's diffusivity sums its couplings to the others by the heat flux, and we gave that sum's delta function a Gaussian's standard deviation of 0.31 meV, which is four spacings of the lower half of the modes. The modes have Bose–Einstein statistics, and the structure is frozen at every temperature. Anharmonicity, the long free paths of sound waves, any electrons' heat and a film's interfaces are left out.", "known_error": "It usually reads low, and it failed its check on changes. For about 35 chalcogenide glasses and films at room temperature, it gave a median of about 0.75 of the measured value, and 0.6 to 1.15 for eight in ten. Most bulk selenides read about 0.7, as did Ge₂Sb₂Te₅, the best-measured film, while one laboratory's films and two Te-rich glasses mostly read high. It followed the changes among bulk Ge–Ga–Se glasses, but among like tellurides it did worse than assuming none. Other temperatures are unchecked, and many such glasses soften or crystallise below 600 K.", "cautions": ["Some of these results are doubtful; see the notes after them."], "at_300_k_w_per_m_k": 0.191, "along_x_y_and_z_at_300_k_w_per_m_k": [0.188, 0.199, 0.187], "by_temperature_w_per_m_k": {"100 K": 0.18, "150 K": 0.187, "200 K": 0.189, "250 K": 0.191, "300 K": 0.191, "400 K": 0.192, "500 K": 0.192, "600 K": 0.192}, "notes_on_the_results": {"cautions": ["In this cell, some interpolated modes away from Γ are imaginary, and are left out.", "In this cell, halving or doubling the Gaussian changes the value at 300 K by 13%.", "In this cell, halving or doubling the Gaussian changes the value at 100 K by 15%."]}}, "run_times": ["r²SCAN+rVV10 relaxation, perturbation theory and Allen–Feldman sums in our DFT code (101 atoms): 984 s on 16 vCPUs (AMD EPYC)."]}